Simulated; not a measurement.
{"formula": "Sr2PtCuP2", "space_group": "P-6m2", "property": "surface energy and work function", "of": {"face": "(1 0 -1 1)", "terminations": ["Sr, with Pt at 0.27 Å beneath it as cut", "Cu, with P at 1.10 Å beneath it as cut"]}, "method": {"name": "r²SCAN on a slab", "program": "dft", "known_error": "In our r²SCAN tests, work functions were 0.2 eV too low on average and up to 0.7 (37 faces of 16 crystals), and five elements' mean surface energies within 21% of measurement; compounds' are untested."}, "notes": ["The surface stress is rough: in our test on one face of a metal, it went from 0.8 to 1.9 N/m with the mesh and the thickness.", "The slab's two sides differ, so its energy and stress are their means, and any pair of numbers is in the order of the terminations.", "The slab is bare and stoichiometric. A learned potential (PET-OMat) chose its cut and starting positions, from which r²SCAN relaxed it, with its middle held. A reconstruction may have been missed, and no other thickness was tried.", "The values leave out spin–orbit coupling."], "caution": "Some of these results are doubtful; see the notes after them.", "structure": {"cell": {"a": 4.093, "c": 8.845}, "sites": [["Sr", "2g", 0, 0, 0.2523], ["Pt", "1c", "1/3", "2/3", 0], ["Cu", "1f", "2/3", "1/3", 0.5], ["P", "1d", "1/3", "2/3", 0.5], ["P", "1e", "2/3", "1/3", 0]], "relaxed_in": "r²SCAN", "starting_structure": "a calculated one from the Open Quantum Materials Database", "slab": {"atoms": 30, "thickness_A": 16.5, "surface_cell": {"a": 4.09, "b": 9.75, "gamma": 77.9}}}, "values": {"mean_surface_energy_J_per_m2": 0.97, "work_function_eV": [2.67, 3.83], "mean_tensile_surface_stress_averaged_over_directions_N_per_m": 0.3, "outer_atoms_move_out_from_slab_middle_A": [{"Sr": -0.2}, {"Cu": -0.31}]}, "ground_state": {"method": "r²SCAN", "program": "dft", "energy_above_hull_meV_per_atom": 8, "magnetic_order": "none"}, "notes_on_the_results": {"notes": ["Those differ slightly, which adds to the error of any difference between the runs, and can by itself fail a check.", "The cut breaks 12.8 Sr–P (3.22 to 3.25 Å), 10.3 Sr–Cu (3.22 Å), 7.7 Sr–Pt (3.25 Å), 2.6 Cu–P (2.36 Å) and 2.6 Pt–P (2.36 Å) bonds per nm², for the two new faces together.", "Another cut of this face gives 0.99 J/m², as the mean of its two sides."]}, "run_times": {"this_property": ["The learned potential PET-OMat, first guess at the structure, which DFT may not use (6 atoms): 14 s on 4 vCPUs (Intel Xeon).", "The learned potential PET-OMat, screening and relaxations of candidate slabs, 3 runs (at most 112 atoms): from 26 s (1 face) to 2.6 min (13 faces) on 16 vCPUs (AMD EPYC), summing to 3.9 min.", "r²SCAN relaxation in a fixed cell, 3 runs (cell with vacuum): from 2.8 min (30 atoms, 36 k-points, 6 steps) to 4.3 min (60 atoms, 20 k-points, 8 steps) on 16 vCPUs (Intel Xeon), summing to 10 min.", "r²SCAN single point, 5 runs: from 20 s (12 atoms, 896 k-points) to 6.4 min (60 atoms, 42 k-points, cell with vacuum) on 16 vCPUs, summing to 14 min.", "r²SCAN single point, 2 runs (6 atoms, 1,680 k-points): 2.7 min each on 4 vCPUs (Intel Xeon).", "r²SCAN relaxation in a fixed cell (24 atoms, 54 k-points, cell with vacuum, 5 steps): 6.0 min on 16 vCPUs (Intel Xeon).", "r²SCAN single point (24 atoms, 112 k-points, cell with vacuum): 67 s on 16 vCPUs (AMD EPYC).", "Together these used 9.6 vCPU-hours.", "These runs were for 4 cuts of its faces together."]}}